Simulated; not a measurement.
{"formula": "Ca3Au3In", "space_group": "C2/m", "property": "relaxed structure and formation energy", "method": {"name": "r²SCAN", "program": "dft", "known_error": "On alloys and other crystals with few anions or none in our tests, it missed measured formation enthalpies by 0.05 eV per atom and volumes by 1.5% on average. Its competing phases and elements may have used any of our builds. Put on one zero, their energies agreed within 0.13 meV per atom in nine of ten, but about one magnetic run in fifty ended in another state."}, "notes": ["A learned potential took the relaxation's first steps, and DFT finished it. No distortion of lower symmetry was looked for, except any that an order of spins or orbitals brings, so the crystal may be unstable against one.", "The values with spin–orbit coupling rest on a further run, with no atom moved. All the others leave it out.", "The hull is built from a list of measured and predicted phases of these elements, in the same method. Most of those were relaxed by a learned potential and then loosely by DFT, which in a few left the potential's cell as it was.", "In our tests the cohesive energies of 22 transition metals missed by 0.4 eV per atom on average, and a compound carries its elements' errors in proportion.", "The states at the Fermi level are averaged over about 0.1 eV.", "A label such as Ca1 counts that element's sites, in the structure's order.", "The formation energy is relative to fcc Ca, fcc Au and tetragonal In."], "structure": {"cell": {"a": 11.716, "b": 4.294, "c": 14.914, "beta": 109.63}, "sites": [["Ca", "4i", 0.0112, 0, 0.3779], ["Ca", "4i", 0.1109, 0, 0.924], ["Ca", "4i", 0.2366, 0, 0.2236], ["Au", "4i", 0.3755, 0, 0.4537], ["Au", "4i", 0.3865, 0, 0.9243], ["Au", "4i", 0.4864, 0, 0.772], ["In", "4i", 0.2734, 0, 0.6036]], "relaxed_in": "r²SCAN", "before_relaxation": {"source": "a calculated one from the Alexandria database", "space_group": "C2/m", "cell": {"a": 11.718, "b": 4.399, "c": 14.907, "beta": 109.7}, "sites": [["Ca", "4i", 0.0123, 0, 0.3781], ["Ca", "4i", 0.1109, 0, 0.9242], ["Ca", "4i", 0.2366, 0, 0.2235], ["Au", "4i", 0.3749, 0, 0.451], ["Au", "4i", 0.3841, 0, 0.924], ["Au", "4i", 0.4886, 0, 0.7719], ["In", "4i", 0.273, 0, 0.6032]]}}, "values": {"formation_energy_eV_per_atom": -0.756, "energy_above_hull_meV_per_atom": 66, "cohesive_energy_eV_per_atom": 3.46, "band_gap_eV": 0.0, "states_at_fermi_level_per_eV_per_atom": 0.5, "unenhanced_sommerfeld_coefficient_mJ_per_K2_per_mol_of_atoms": 1.19, "density_g_per_cm3": 7.76, "volume_Å3_per_atom": 25.24, "magnetic_order": "none", "formation_energy_with_spin_orbit_eV_per_atom": -0.765, "band_gap_with_spin_orbit_eV": 0.0, "states_at_fermi_level_with_spin_orbit_per_eV_per_atom": 0.51, "dimensions_of_bonding": 3, "is_polar": false, "nearest_neighbours_Å": {"Au–In": 2.72, "Au–Au": 2.78, "Ca–Au": 3.07}, "neighbours": {"Ca1": "6 Au (2 at 3.10, 2 at 3.11 and 2 at 3.23 Å), 4 In (2 at 3.25, 1 at 3.44 and 1 at 3.72 Å) and 3 Ca (1 at 3.74 and 2 at 3.91 Å)", "Ca2": "7 Au (4 at 3.11, 1 at 3.23 and 2 at 3.40 Å) and 6 Ca at 3.91 to 3.98 Å", "Ca3": "6 Au at 3.07 to 3.40 Å, 2 In at 3.39 Å and 5 Ca (4 at 3.91 and 1 at 3.92 Å)", "Au1": "3 In (2 at 2.72 and 1 at 2.87 Å), 1 Au at 2.78 Å and 5 Ca (2 at 3.10, 2 at 3.23 and 1 at 3.27 Å)", "Au2": "2 Au at 2.85 and 2.88 Å and 7 Ca at 3.07 to 3.40 Å", "Au3": "1 Au at 2.88 Å, 1 In at 2.89 Å and 7 Ca (4 at 3.11, 1 at 3.22 and 2 at 3.40 Å)", "In": "4 Au (2 at 2.72, 1 at 2.87 and 1 at 2.89 Å) and 5 Ca (2 at 3.25, 2 at 3.39 and 1 at 3.44 Å)"}, "shortest_distances_of_other_pairs_Å": {"In–In": 3.65}, "lowest_mixture_of_other_formulas": [{"formula": "CaAu", "space_group": "P2_1/m", "share_of_atoms": 0.571, "formation_energy_eV_per_atom": -0.853, "structure_is_by_analogy": true}, {"formula": "CaAuIn", "space_group": "Pnma", "share_of_atoms": 0.429, "formation_energy_eV_per_atom": -0.765, "structure_is_from": "the Materials Project"}], "energy_above_that_mixture_meV_per_atom": 60}, "notes_on_the_results": {"notes": ["The crystal lies 66 meV per atom above another structure of this formula, one from the Materials Project in space group Pnma. That structure has a formation energy of −0.821 eV per atom and 24.4 Å³ per atom, and is listed with 28 atoms in its primitive cell. On its own mesh of k-points, that structure's gap is zero in r²SCAN. The Materials Project or the COD lists a sample in that space group.", "No lower state came from starting with parallel or opposed spins."]}, "run_times": {"relaxation_and_ground_state": ["The learned potential PET-MAD, first guess at the structure, which DFT may not use (14 atoms): 10 s on 4 vCPUs (AMD EPYC).", "r²SCAN single point, 2 runs (14 atoms): 21 s (108 k-points, light settings) and 35 s (36 k-points, spin-polarised) on 4 vCPUs (Intel Xeon).", "r²SCAN single point, 12 runs: from 13 s (14 atoms, 108 k-points, spin-polarised, light settings) to 47 s (28 atoms, 60 k-points, spin-polarised, light settings) on 16 vCPUs (Intel Xeon), summing to 4.5 min.", "r²SCAN relaxation, 2 runs (14 atoms): 27 s (120 k-points, 7 steps) and 46 s (288 k-points, 5 steps) on 16 vCPUs (Intel Xeon).", "r²SCAN single point with band energies (14 atoms, 144 k-points, bands at 232 k-points): 39 s on 16 vCPUs (Intel Xeon).", "r²SCAN single point with density of states (14 atoms, 100 k-points, 800-point k-mesh for the density of states): 29 s on 16 vCPUs (Intel Xeon).", "r²SCAN+SOC single point with density of states (14 atoms, 100 k-points, 800-point k-mesh for the density of states): 2.7 min on 16 vCPUs (Intel Xeon).", "Together these used 2.6 vCPU-hours."]}}